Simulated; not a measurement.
{"formula": "LaInTeO6", "space_group": "P312", "property": "elastic stiffness", "method": {"name": "r²SCAN, from the stresses under strains of about 1% with the atoms relaxed, at 0 K", "program": "dft", "known_error": "In our tests of r²SCAN on semiconductors and insulators without moments, the bulk modulus was typically 6% from the measured one (167 crystals), and the shear modulus 4%, mostly too high (57)."}, "notes": ["The constants are the independent ones, in Voigt's notation, with x along a and y in the plane of a and b.", "The first three moduli are a polycrystal's, as Hill's means of Reuss's and Voigt's bounds, and they give the sound speeds and the Debye temperature. The hydrostatic bulk modulus is a single crystal's, in the limit of zero pressure. The minimum conductivity is Cahill's estimate of what vibrations alone would carry in the same solid fully disordered, at high temperature, and isn't the crystal's.", "An elastically stable crystal can still have unstable vibrations.", "The values leave out spin–orbit coupling.", "The remaining notes are on the crystal's structure and ground state.", "The gap in r²SCAN is typically 20 to 30% too narrow, by our tests."], "values": {"bulk_modulus_GPa": 134, "shear_modulus_GPa": 53.0, "young_modulus_GPa": 141, "poisson_ratio": 0.32, "elastically_stable": true, "elastic_constants_GPa": {"C11": 240, "C12": 128, "C13": 91.2, "C33": 153, "C44": 57.7, "C15": -17.9}, "density_g_per_cm3": 6.11, "hydrostatic_bulk_modulus_GPa": 128, "bulk_modulus_bounds_GPa": [128, 139], "shear_modulus_bounds_GPa": [50.3, 55.7], "universal_anisotropy_index": 0.62, "bulk_over_shear_modulus": 2.52, "young_moduli_along_x_y_z_GPa": [145, 145, 108], "linear_compressibilities_along_x_y_z_per_TPa": [1.56, 1.56, 4.68], "longitudinal_sound_speed_km_per_s": 5.79, "transverse_sound_speed_km_per_s": 2.95, "mean_sound_speed_km_per_s": 3.3, "debye_temperature_K": 404, "minimum_lattice_thermal_conductivity_W_per_m_K": 1.1}, "structure": {"cell": {"a": 5.402, "c": 5.137}, "sites": [["La", "1a", 0, 0, 0], ["In", "1d", "1/3", "2/3", 0.5], ["Te", "1f", "2/3", "1/3", 0.5], ["O", "6l", 0.38, 0.0317, 0.7144]], "relaxed_in": "r²SCAN", "starting_structure": "a calculated one from the Alexandria database"}, "ground_state": {"method": "r²SCAN", "program": "dft", "energy_above_hull_meV_per_atom": 13, "magnetic_order": "none"}, "run_times": {"this_property": ["r²SCAN relaxation in a fixed cell for the elastic constants, 4 runs (9 atoms, 150 k-points, 5 steps): 10 to 13 s each on 16 vCPUs (AMD EPYC), summing to 48 s.", "r²SCAN relaxation in a fixed cell for the elastic constants (9 atoms, 150 k-points, 1 step): 13 s on 4 vCPUs (AMD EPYC).", "Together these used 14 vCPU-minutes."]}}